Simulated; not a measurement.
{"series": "Core levels after adsorption of NH3 on amorphous SiO₂", "what_changes": "how the surface is ended", "about": "These values are gathered from the members' own records, and the series may have further members that aren't given here. A pair of members is compared in the methods that have both. The methods disagree on it if two put it in opposite orders, each by more than any stated margin, and it's otherwise too close to tell if one is within that margin. Signs are counted likewise. A percentage is null where the mean size is within the margin. Agreement between methods doesn't show that they're right.", "quantities": [{"quantity": "N 1s binding energy from the clean face's vacuum level, in eV", "methods_and_checks": ["Plane-wave PAW DFT in VASP 6.6.1, as the difference of total energies with and without a core hole, corrected on a surface for the hole's periodic images. Each functional takes the same structure, which r²SCAN+rVV10 in our DFT code relaxed, mostly from a learned potential's proposal. Each element's binding energies are tied to one measured line, so the functionals' agreement on their size shows little, and it's their changes between members that test them. The runs have a frozen core, and on our test molecules r²SCAN's 2p shifts of Al, Si, P and S were on average 6 to 7% larger than all-electron PySCF's, by up to 0.6 eV, and some metals' were off by as large a share or more. A small shift whose initial- and final-state parts nearly cancel can be off by a larger one. A member with unlike atoms of an element gives the sort that its note names. Unless the quantity names an element, that atom can be of another element from one member to the next, as the one that binds comes first. Outside metals each face has its own zero, its vacuum level, so a change of binding energy between faces includes that of their potentials, and spectra wouldn't show it as it stands. Members can differ in their site and coverage, and their own records have the known errors."], "members": [{"member": "amorphous SiO₂ with 4.1 F per nm²", "note": "1s of N in NH3, bonded to 3 H, and to Si of the surface; its sort is unchecked against measurements", "r²SCAN": 407.39, "HSE06": 407.42, "PBEsol": 407.31}, {"member": "amorphous SiO₂ with 4.1 OH per nm²", "note": "1s of N in NH3 (which has no bond to the surface), bonded to 3 H; its sort is unchecked against measurements", "r²SCAN": 405.66, "HSE06": 405.67, "PBEsol": 405.59}, {"member": "dried amorphous SiO₂, with strained, exposed Si and 1.4 free OH per nm²", "note": "1s of N in NH3, bonded to 3 H, and to Si of the surface; its sort is unchecked against measurements", "r²SCAN": 408.41, "HSE06": 408.46, "PBEsol": 408.3}], "agreement": {"margin": 0.1, "all methods": {"on_each_member's_sign": {"agree": 3, "disagree": 0}, "on_each_pair's_order": {"agree": 3, "disagree": 0}}, "HSE06 against r²SCAN": {"on_each_member's_sign": {"agree": 3, "disagree": 0}, "on_each_pair's_order": {"agree": 3, "disagree": 0}, "mean_difference": 0.03, "mean_absolute_difference_as_percent_of_the_mean_size": 0.0, "mean_absolute_difference_in_changes_between_members_as_percent_of_their_mean_size": 1.5}, "PBEsol against r²SCAN": {"on_each_member's_sign": {"agree": 3, "disagree": 0}, "on_each_pair's_order": {"agree": 3, "disagree": 0}, "mean_difference": -0.0867, "mean_absolute_difference_as_percent_of_the_mean_size": 0.0, "mean_absolute_difference_in_changes_between_members_as_percent_of_their_mean_size": 1.5}}}, {"quantity": "shift from free NH3's N bonded to 3 H, in eV", "methods_and_checks": ["Plane-wave PAW DFT in VASP 6.6.1, as the difference of total energies with and without a core hole, corrected on a surface for the hole's periodic images. Each functional takes the same structure, which r²SCAN+rVV10 in our DFT code relaxed, mostly from a learned potential's proposal. Each element's binding energies are tied to one measured line, so the functionals' agreement on their size shows little, and it's their changes between members that test them. The runs have a frozen core, and on our test molecules r²SCAN's 2p shifts of Al, Si, P and S were on average 6 to 7% larger than all-electron PySCF's, by up to 0.6 eV, and some metals' were off by as large a share or more. A small shift whose initial- and final-state parts nearly cancel can be off by a larger one. A member with unlike atoms of an element gives the sort that its note names. Unless the quantity names an element, that atom can be of another element from one member to the next, as the one that binds comes first. Outside metals each face has its own zero, its vacuum level, so a change of binding energy between faces includes that of their potentials, and spectra wouldn't show it as it stands. Members can differ in their site and coverage, and their own records have the known errors."], "members": [{"member": "amorphous SiO₂ with 4.1 F per nm²", "note": "1s of N in NH3, bonded to 3 H, and to Si of the surface; counted from free NH3's N bonded to 3 H; its sort is unchecked against measurements", "r²SCAN": 1.87, "HSE06": 1.9, "PBEsol": 1.79}, {"member": "amorphous SiO₂ with 4.1 OH per nm²", "note": "1s of N in NH3 (which has no bond to the surface), bonded to 3 H; counted from free NH3's N bonded to 3 H; its sort is unchecked against measurements", "r²SCAN": 0.14, "HSE06": 0.15, "PBEsol": 0.07}, {"member": "dried amorphous SiO₂, with strained, exposed Si and 1.4 free OH per nm²", "note": "1s of N in NH3, bonded to 3 H, and to Si of the surface; counted from free NH3's N bonded to 3 H; its sort is unchecked against measurements", "r²SCAN": 2.89, "HSE06": 2.94, "PBEsol": 2.78}], "agreement": {"margin": 0.1, "all methods": {"on_each_member's_sign": {"agree": 2, "disagree": 0, "too_close_to_tell": 1}, "on_each_pair's_order": {"agree": 3, "disagree": 0}}, "HSE06 against r²SCAN": {"on_each_member's_sign": {"agree": 3, "disagree": 0}, "on_each_pair's_order": {"agree": 3, "disagree": 0}, "mean_difference": 0.03, "mean_absolute_difference_as_percent_of_the_mean_size": 1.8, "mean_absolute_difference_in_changes_between_members_as_percent_of_their_mean_size": 1.5}, "PBEsol against r²SCAN": {"on_each_member's_sign": {"agree": 2, "disagree": 0, "too_close_to_tell": 1}, "on_each_pair's_order": {"agree": 3, "disagree": 0}, "mean_difference": -0.0867, "mean_absolute_difference_as_percent_of_the_mean_size": 5.3, "mean_absolute_difference_in_changes_between_members_as_percent_of_their_mean_size": 1.5}}}, {"quantity": "shift from the substrate's own line, of a surface atom that the species has changed, in eV", "methods_and_checks": ["Plane-wave PAW DFT in VASP 6.6.1, as the difference of total energies with and without a core hole, corrected on a surface for the hole's periodic images. Each functional takes the same structure, which r²SCAN+rVV10 in our DFT code relaxed, mostly from a learned potential's proposal. Each element's binding energies are tied to one measured line, so the functionals' agreement on their size shows little, and it's their changes between members that test them. The runs have a frozen core, and on our test molecules r²SCAN's 2p shifts of Al, Si, P and S were on average 6 to 7% larger than all-electron PySCF's, by up to 0.6 eV, and some metals' were off by as large a share or more. A small shift whose initial- and final-state parts nearly cancel can be off by a larger one. A member with unlike atoms of an element gives the sort that its note names. Unless the quantity names an element, that atom can be of another element from one member to the next, as the one that binds comes first. Outside metals each face has its own zero, its vacuum level, so a change of binding energy between faces includes that of their potentials, and spectra wouldn't show it as it stands. Members can differ in their site and coverage, and their own records have the known errors."], "members": [{"member": "amorphous SiO₂ with 4.1 F per nm²", "note": "2p3/2 of surface Si bonded to F and 3 O, and to N of the species; its sort is unchecked against measurements", "r²SCAN": 0.17, "HSE06": 0.18, "PBEsol": 0.13}, {"member": "dried amorphous SiO₂, with strained, exposed Si and 1.4 free OH per nm²", "note": "2p3/2 of surface Si bonded to 4 O, and to N of the species; its sort is unchecked against measurements", "r²SCAN": 0.62, "HSE06": 0.66, "PBEsol": 0.6}], "agreement": {"margin": 0.1, "all methods": {"on_each_member's_sign": {"agree": 2, "disagree": 0}, "on_each_pair's_order": {"agree": 1, "disagree": 0}}, "HSE06 against r²SCAN": {"on_each_member's_sign": {"agree": 2, "disagree": 0}, "on_each_pair's_order": {"agree": 1, "disagree": 0}, "mean_difference": 0.025, "mean_absolute_difference_as_percent_of_the_mean_size": 6.3, "mean_absolute_difference_in_changes_between_members_as_percent_of_their_mean_size": 6.7}, "PBEsol against r²SCAN": {"on_each_member's_sign": {"agree": 2, "disagree": 0}, "on_each_pair's_order": {"agree": 1, "disagree": 0}, "mean_difference": -0.03, "mean_absolute_difference_as_percent_of_the_mean_size": 7.6, "mean_absolute_difference_in_changes_between_members_as_percent_of_their_mean_size": 4.4}}}]}